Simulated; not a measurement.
{"formula": "BaZnBi2", "space_group": "I4/mmm", "property": "core-level shift in X-ray photoemission", "of": {"line": "Bi 4f", "reference": "bismuth, in space group 166"}, "method": {"name": "r²SCAN without spin–orbit coupling, with a core electron lifted to the Fermi level on one atom in a supercell of 72 atoms, and the valence electrons relaxed (ΔSCF). Our own script subtracts the reference crystal's result", "program": "VASP 6.6.1", "known_error": "In our tests on 43 lines of metals it missed the measured shifts by 0.3 eV on average, and Pd's and Pt's in intermetallics were about 0.6 too high."}, "notes": ["The sites of Bi are numbered as the structure lists them, and a value without a site is the mean over its atoms.", "A positive shift is a higher binding energy than the reference's. The initial-state part is from the level's depth in the ground state, and the screening part is positive where the hole is screened less well than in the reference. Satellites, vibrations and surfaces are left out.", "The level's depth is from the crystal's own cell, and the screening part from two runs of the supercell with the same settings, with the hole and without. There the hole's atom is a species of its own, and the others may have softer PAW files.", "The reference was calculated at its measured structure."], "caution": "Some of these results are doubtful; see the notes after them.", "structure": {"cell": {"a": 4.608, "c": 23.812}, "sites": [["Ba", "4e", 0, 0, 0.1196], ["Zn", "4d", 0, 0.5, 0.25], ["Bi", "4c", 0, 0.5, 0], ["Bi", "4e", 0, 0, 0.3197]], "relaxed_in": "r²SCAN+rVV10", "starting_structure": "a calculated one from the Materials Project"}, "values": {"binding_energy_from_the_fermi_level_eV": 156.38, "binding_energy_shift_eV": -0.62, "initial_state_part_eV": -0.53, "screening_part_eV": -0.08, "binding_energy_from_the_fermi_level_by_site_eV": {"Bi1": 156.22, "Bi2": 156.55}, "binding_energy_shift_by_site_eV": {"Bi1": -0.78, "Bi2": -0.45}, "initial_state_part_by_site_eV": {"Bi1": -0.59, "Bi2": -0.48}, "screening_part_by_site_eV": {"Bi1": -0.2, "Bi2": 0.03}, "counted_from": "the Fermi level", "reference_counted_from": "the Fermi level"}, "ground_state": {"method": "r²SCAN+rVV10", "program": "our DFT code", "energy_above_hull_meV_per_atom": 1, "magnetic_order": "none"}, "notes_on_the_results": {"notes": ["In the supercell of the reference, bismuth, the hole raises the Fermi level by 0.3 eV, so these energies may all be too low by up to that much."]}, "run_times": {"this_property": ["VASP, r²SCAN ground state with its core levels, 2 runs: 60 s (2 atoms, 15×15×15 k-mesh) and 2.2 min (8 atoms, 512 k-points) on 16 vCPUs (AMD EPYC).", "VASP, r²SCAN ΔSCF core-level binding energy from a ground state and a core-hole run, 3 runs: from 3.5 min (32 atoms, 3×3×3 k-mesh) to 20 min (72 atoms, 16 k-points) on 16 vCPUs, summing to 39 min.", "Together these used 11 vCPU-hours.", "Its runs, timed or not, include those on its reference."]}}